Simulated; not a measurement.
{"formula": "Na2Mn2USe6", "space_group": "C2/m", "property": "electric field gradients and quadrupole couplings", "method": {"name": "r²SCAN+rVV10", "program": "dft", "known_error": "In our tests on 74 crystals, none a known magnet or with a U, 83 quadrupole couplings lay typically 10% from the measured ones, but small ones can be far off, and in four salts with nearly degenerate d orbitals Fe's Mössbauer splittings were mostly 1.6 to 3 times too large."}, "notes": ["The gradients are for atoms at rest. Vzz is the tensor's principal value of largest size. A coupling is the size of eQVzz/h, for the isotope's tabulated quadrupole moment Q (Stone, IAEA, INDC(NDS)-0833, 2021). A site's number counts its element's sites in the structure's order.", "Spin–orbit coupling is left out, which can move the gradients at and beside U. In our tests it moved some heavy elements' by next to nothing, and Bi's in Bi₂Se₃ by over half.", "The gradients are those of the magnetic state, whose order, uneven filling of the orbitals or slight distortion can give a site a gradient or an asymmetry that the structure's symmetry forbids. Where it makes a site's atoms differ, the largest is given. An NQR line leaves out the hyperfine field of that order, which would split it.", "The remaining notes are on the crystal's structure and ground state.", "A partly filled 5f shell has several states in r²SCAN, and a calculation can end in one that is up to 0.1 eV per atom above the lowest, with another gap and another ranking of the magnetic orders.", "The ground state's moments on uranium are the spins alone, without the orbital moments that spin–orbit coupling brings. The real moments on uranium, and their order, may be quite different, or they may vanish.", "r²SCAN puts the filled 5f levels of uranium too high and the empty ones too low, which can close a gap, and then makes its magnetic order unreliable.", "r²SCAN+rVV10 can give a metal moments that are too large, or that the real one lacks, and can choose the wrong order."], "caution": "Some of these results are doubtful; see the notes after them.", "values": {"sites": {"Na": {"Vzz_1e21_V_per_m2": -0.36, "asymmetry": 0.46, "Vzz_axis": "at 51° to its shortest bond (to Se)", "isotope": "23Na", "quadrupole_coupling_size_MHz": 0.901, "highest_NQR_line_MHz": 0.466}, "Mn": {"Vzz_1e21_V_per_m2": 0.97, "asymmetry": 0.21, "isotope": "55Mn", "quadrupole_coupling_size_MHz": 7.73, "highest_NQR_line_MHz": 2.3}, "U": {"Vzz_1e21_V_per_m2": null}, "Se1": {"Vzz_1e21_V_per_m2": 9.89, "asymmetry": 0.76}, "Se2": {"Vzz_1e21_V_per_m2": 10.6, "asymmetry": 0.88}}}, "structure": {"cell": {"a": 6.748, "b": 11.331, "c": 7.373, "beta": 108.41}, "sites": [["Na", "4g", 0, 0.1616, 0], ["Mn", "4h", 0, 0.3305, 0.5], ["U", "2c", 0, 0, 0.5], ["Se", "4i", 0.2802, 0, 0.2891], ["Se", "8j", 0.2368, 0.1736, 0.7229]], "relaxed_in": "r²SCAN+rVV10", "starting_structure": "a calculated one from the Alexandria database"}, "ground_state": {"method": "r²SCAN+rVV10", "program": "dft", "energy_above_hull_meV_per_atom": 19, "magnetic_order": "ferromagnetic", "kind_of_order_is_decided_in_this_method": false}, "notes_on_the_results": {"notes": ["In 10²¹ V/m², Vzz comes out as +5.89 (asymmetry 0.17) at U. That isn't given as a value, since the f shell may be partly filled, and this calculation can't be relied on for which of its orbitals are filled.", "At Mn, Se1 and Se2, a coarser mesh of k-points may change the gradient by up to a quarter, or by 0.04 × 10²¹ V/m² where it is small.", "Where the asymmetry is near 1, Vzz's sign and axis say little.", "The remaining notes are on the crystal's structure and ground state.", "The magnetic order is undecided, since the lowest states are too close to rank with confidence.", "The ground state's bands, in r²SCAN+rVV10, touch or overlap only slightly, and that functional can close a real gap."]}, "run_times": {"this_property": ["r²SCAN+rVV10 single point with electric field gradients, 2 runs (11 atoms, spin-polarised): 1.8 min (360 k-points) and 2.1 min (800 k-points) on 16 vCPUs."]}}